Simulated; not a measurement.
{"subject": "A step of wet etching: the Si–O bond of Si–OH at a corner of the cage Si₄O₆, whose other corners bear H, attacked in water by H₃PO₄, with 3 further water molecules", "context": "The cluster is a free molecule that stands for one site of SiO₂, with no lattice to hold it. The etchant is met in hot phosphoric acid. Clusters and etchants are crossed systematically, so this needn't be a workable etch, and one step's rate isn't a film's etch rate.", "cluster_smiles": "O1[SiH]2O[SiH]3O[SiH]1O[Si:1]([OH:2])(O2)O3", "etchant_smiles": "[OH:3]P(O)(O)=O", "numbered_atoms": "1 is the centre, 2 leaves it, and 3 or an atom like it attacks. Protons on N, O, S and halogens are free to move, so the names are of the starting forms.", "total_charge": 0, "method": {"search": "A learned potential (OrbMol-v2), with a correction for the solvent that we fitted to DFT, searched at random for the complexes, intermediates and saddles, with protons passing directly or by way of the other molecules. It kept only paths on which the named etchant breaks the named bond, though a water may bind the centre too, and which leave the cluster's other bonds whole. So an attack by another of the molecules, on another bond or on a capping group may be faster. Most of that search ran on a quicker network that we taught to copy the potential, which then refined the lowest. All structures are closed shells, so no path by way of radicals, or of the solid's own electrons and holes, was searched.", "structures_and_vibrations": "B3LYP-D4 in PySCF, in a C-PCM continuum of water with SMD's radii (but at least 2 Å for metals), then converged the lowest candidates, followed each saddle downhill to both its ends by relaxations in short steps, and gave the vibrations, by differences of its forces. Its basis is def2-SVP on H to F, and def2-TZVP on heavier atoms without the main groups' f functions, with diffuse functions on N, chalcogens and halogens. Every structure, vibration and energy here is from DFT or beyond. ", "energies": "Final energies are single points by PySCF, in the def2-TZVPD basis with density fitting, in SMD's continuum of water at 25 °C, with SMD18's radii for Br and I and at least 2 Å for each metal. Elements past Kr have def2's scalar-relativistic core potentials, and there is no other relativity, no spin–orbit coupling and no counterpoise correction. The second continuum is C-PCM, with 1.2 times the van der Waals radii (1.32 Å for H, and at least 2.4 Å for metals) and no surface tensions. The values in a vacuum are on the same structures. There most ions with two or more negative charges don't bind their last electrons, which only the basis holds in. CCSD(T) is a composite estimate of its basis limit in a vacuum, with ωB97M-V's solvation energy added: Hartree–Fock in quadruple zeta, MP2's correlation extrapolated from triple and quadruple zeta (both by PySCF), and Psi4's DLPNO-CCSD(T) less its local MP2 in triple zeta, with its normal cut-offs, but for a tight one on pairs and looser ones on triples. The bases are jun-cc-pV(n+d)Z for H, B to F and Al to Cl, cc-pwCVnZ for the d block, and aug-cc-pwCVnZ less its highest diffuse shell for the heavier p block, with core potentials from Cu on. The d block's outer cores and the heavier p block's d shells are correlated, and other cores are frozen. On 14 small reactions of ours, the local approximation was 0.014 eV (0.6% of their mean size) from canonical CCSD(T) on average, and at most 0.04 eV (3%), and bound every complex a little too weakly.", "charges_and_bond_orders": "Charges, Wiberg's bond orders (both in intrinsic atomic orbitals) and frontier levels are ωB97M-V's in SMD. Atoms are numbered by their lines in that point's own structure, and angles are in degrees.", "free_energies": "A free energy adds to each method's energy the zero-point and thermal terms of a rigid rotor and harmonic oscillator, with Grimme's free-rotor entropy for soft modes, at 1 mol/L. Each state is the lowest arrangement that was found for it, with no symmetry number or entropy of conformers, so values are for one bond. Changes of conformer and of hydrogen bonds, the moves of protons away from an intermediate's centre or within the reactants' and products' complexes, and a metal's uptake of water are all taken to be fast.", "barriers_and_rates": "The barrier is the largest rise in free energy along the path, from the separate reactants, their complex, or any intermediate that is reached before that rise's top. B3LYP-D4, with estimated thermal terms, judges which minima off the path are so reached. But where such a minimum seemed deep enough to raise the barrier, and its way in lay within about 30 kJ/mol of that top, ωB97M-V at 25 °C settles it for all methods. Every method's barrier is along the path that is lowest by ωB97M-V, which needn't be its own lowest. Rates are Eyring's, with no tunnelling or recrossing. The continuum is that of pure water at 25 °C at every temperature, which is a rough stand-in for a hot or concentrated bath, and its own entropy is counted in the energy. Bringing molecules together costs a gas's entropy here, so a barrier from the separate reactants probably grows too fast with temperature, by roughly 15 kJ/mol in 100 K, and these rates give no reliable activation energy."}, "known_errors": "These calculations missed their check against measurements, in every method. On 31 measured rates of molecules in water, ωB97M-V's barriers are 13 kJ/mol (17%) off on average, which is over a hundredfold in rate. It orders 49 of 53 clearly different pairs of molecules' rates rightly, but its differences are about as far off as the measured ones are large. Against 19 etch rates of Si, Ge and their compounds, each taken as one site's barrier, it's 27 kJ/mol (30%) off, and orders only 16 of 21 clear pairs rightly, so it doesn't predict selectivities. Its 22 activation energies are 30 kJ/mol (51%) too low on average. No molecule tested an oxidation, fluoride's attack on Si, or any bond of Si or Ge but Si–O, and nothing tested HfO₂, ZrO₂, a low-k film or any III–V compound but AlN. For Si–O bonds, ωB97M-V's barriers are 13 kJ/mol (19%) too high on average for four methylsiloxanes with H₃O⁺ and OH⁻, but 30 (30%) too low against six etch rates of silica. In our own tests, three new searches in place of the one, with an earlier and less thorough way of following them up, moved 102 barriers by 4 kJ/mol (6%) on average, 13 of them by over 10, and by at most 26. Converging and vibrating the structures again in a triple-zeta basis on every atom moved 21 smaller cases' barriers by 1.2 kJ/mol (1.4%) on average, and by at most 4. The forces leave out the grid's response. Adding it, on a finer grid, moved 34 structures' free energies by 0.3 kJ/mol on average (0.4% of a typical barrier), and by at most 3.", "separate_reactants": {"about": "The zero of every level is the cluster alone at 1 mol/L, and the etchant together with its waters at 1 mol/L, each in the continuum.", "cluster": {"centre": "Si2", "centre's_charge": 1.95, "centre's_neighbours": [{"atoms": "Si2–O1", "group": "OH, which leaves", "length_ang": 1.6, "bond_order": 0.84, "charge": -0.88, "hydrogen_bonds_accepted": 0}, {"atoms": "Si2–O3", "group": "O(Si)", "length_ang": 1.649, "bond_order": 0.7, "charge": -1.01, "hydrogen_bonds_accepted": 0, "angle_from_the_leaving_atom": 110}, {"atoms": "Si2–O10", "group": "O(Si)", "length_ang": 1.654, "bond_order": 0.69, "charge": -1.02, "hydrogen_bonds_accepted": 0, "angle_from_the_leaving_atom": 115}, {"atoms": "Si2–O11", "group": "O(Si)", "length_ang": 1.654, "bond_order": 0.69, "charge": -1.02, "hydrogen_bonds_accepted": 0, "angle_from_the_leaving_atom": 115}], "highest_filled_eV": -12.014, "lowest_empty_eV": 0.717}, "etchant_with_its_waters": {"molecules": "H₃PO₄ + 3 H₂O", "highest_filled_eV": -11.023, "imaginary_modes_counted_as_real_per_cm": ["14i"]}}, "mechanism": "associative: the centre takes a new group, and the bond breaks afterwards", "lowest_path_found": [{"point": "the reactants' complex", "molecules": "Si₄H₄O₇ + H₃PO₄ + 3 H₂O", "free_energy_at_25_C_kJ_per_mol": {"ωB97M-V": 12.3, "PBE0-D3(BJ)": 3.1, "r²SCAN-D4": 3.9, "LC-ωPBE-D3(BJ)": 8.2, "ωB97M-V in C-PCM": 7.2}, "energy_without_thermal_terms_by_ωB97M-V_kJ_per_mol": -43.7, "centre": "Si8", "centre's_charge": 1.93, "centre's_neighbours": [{"atoms": "Si8–O9", "group": "OH, which leaves", "length_ang": 1.582, "bond_order": 0.9, "charge": -0.91, "hydrogen_bonds_accepted": 0}, {"atoms": "Si8–O7", "group": "O(Si)", "length_ang": 1.649, "bond_order": 0.7, "charge": -1.01, "hydrogen_bonds_accepted": 0, "angle_from_the_leaving_atom": 112}, {"atoms": "Si8–O10", "group": "O(Si)", "length_ang": 1.666, "bond_order": 0.66, "charge": -1.01, "hydrogen_bonds_accepted": 1, "angle_from_the_leaving_atom": 115}, {"atoms": "Si8–O11", "group": "O(Si)", "length_ang": 1.666, "bond_order": 0.66, "charge": -1.0, "hydrogen_bonds_accepted": 1, "angle_from_the_leaving_atom": 115}]}, {"point": "saddle 1", "what": "Between the two ends of its descents, Si8–O15 forms.", "unstable_mode_per_cm": "106i", "that_mode_mostly_changes": ["Si8–O15"], "free_energy_at_25_C_kJ_per_mol": {"ωB97M-V": 39.6, "PBE0-D3(BJ)": 40.0, "r²SCAN-D4": 36.9, "LC-ωPBE-D3(BJ)": 40.1, "ωB97M-V in C-PCM": 37.1}, "energy_without_thermal_terms_by_ωB97M-V_kJ_per_mol": -28.3, "centre": "Si8", "centre's_charge": 1.89, "centre's_neighbours": [{"atoms": "Si8–O9", "group": "OH, which leaves", "length_ang": 1.62, "bond_order": 0.82, "charge": -0.88, "hydrogen_bonds_accepted": 0}, {"atoms": "Si8–O7", "group": "O(Si)", "length_ang": 1.696, "bond_order": 0.63, "charge": -1.02, "hydrogen_bonds_accepted": 0, "angle_from_the_leaving_atom": 98}, {"atoms": "Si8–O10", "group": "O(Si)", "length_ang": 1.675, "bond_order": 0.65, "charge": -1.0, "hydrogen_bonds_accepted": 1, "angle_from_the_leaving_atom": 123}, {"atoms": "Si8–O11", "group": "O(Si)", "length_ang": 1.667, "bond_order": 0.67, "charge": -1.01, "hydrogen_bonds_accepted": 1, "angle_from_the_leaving_atom": 123}, {"atoms": "Si8–O15", "group": "O(P)", "length_ang": 2.306, "bond_order": 0.21, "charge": -1.01, "hydrogen_bonds_accepted": 0, "angle_from_the_leaving_atom": 78}]}, {"point": "intermediate 1", "what": "an adduct", "molecules": "Si₄H₇PO₁₁ + 3 H₂O", "free_energy_at_25_C_kJ_per_mol": {"ωB97M-V": 35.0, "PBE0-D3(BJ)": 32.5, "r²SCAN-D4": 28.9, "LC-ωPBE-D3(BJ)": 31.8, "ωB97M-V in C-PCM": 35.2}, "energy_without_thermal_terms_by_ωB97M-V_kJ_per_mol": -33.6, "centre": "Si8", "centre's_charge": 1.86, "centre's_neighbours": [{"atoms": "Si8–O9", "group": "OH, which leaves", "length_ang": 1.652, "bond_order": 0.77, "charge": -0.89, "hydrogen_bonds_accepted": 0}, {"atoms": "Si8–O7", "group": "O(Si)", "length_ang": 1.757, "bond_order": 0.56, "charge": -1.03, "hydrogen_bonds_accepted": 0, "angle_from_the_leaving_atom": 89}, {"atoms": "Si8–O10", "group": "O(Si)", "length_ang": 1.705, "bond_order": 0.61, "charge": -1.0, "hydrogen_bonds_accepted": 1, "angle_from_the_leaving_atom": 126}, {"atoms": "Si8–O11", "group": "O(Si)", "length_ang": 1.696, "bond_order": 0.63, "charge": -1.01, "hydrogen_bonds_accepted": 1, "angle_from_the_leaving_atom": 125}, {"atoms": "Si8–O15", "group": "O(P)", "length_ang": 1.874, "bond_order": 0.43, "charge": -0.96, "hydrogen_bonds_accepted": 0, "angle_from_the_leaving_atom": 86}]}, {"point": "saddle 2", "what": "Between the two ends of its descents, H23 moves from O18 to O9.", "unstable_mode_per_cm": "555i", "that_mode_mostly_changes": ["O18–H23", "O9–H23"], "free_energy_at_25_C_kJ_per_mol": {"ωB97M-V": 45.6, "PBE0-D3(BJ)": 37.9, "r²SCAN-D4": 34.3, "LC-ωPBE-D3(BJ)": 40.0, "ωB97M-V in C-PCM": 41.9}, "energy_without_thermal_terms_by_ωB97M-V_kJ_per_mol": -24.1, "centre": "Si8", "centre's_charge": 1.87, "centre's_neighbours": [{"atoms": "Si8–O9", "group": "OH₂, which leaves", "length_ang": 1.789, "bond_order": 0.51, "charge": -0.76, "hydrogen_bonds_accepted": 0}, {"atoms": "Si8–O7", "group": "O(Si)", "length_ang": 1.69, "bond_order": 0.66, "charge": -1.01, "hydrogen_bonds_accepted": 0, "angle_from_the_leaving_atom": 89}, {"atoms": "Si8–O10", "group": "O(Si)", "length_ang": 1.787, "bond_order": 0.54, "charge": -1.01, "hydrogen_bonds_accepted": 1, "angle_from_the_leaving_atom": 169}, {"atoms": "Si8–O11", "group": "O(Si)", "length_ang": 1.691, "bond_order": 0.63, "charge": -1.01, "hydrogen_bonds_accepted": 1, "angle_from_the_leaving_atom": 95}, {"atoms": "Si8–O16", "group": "O(P)", "length_ang": 1.691, "bond_order": 0.63, "charge": -0.96, "hydrogen_bonds_accepted": 0, "angle_from_the_leaving_atom": 83}], "other_changing_bonds": [{"atoms": "O9–H23", "length_ang": 1.199, "bond_order": 0.42}, {"atoms": "O18–H23", "length_ang": 1.218, "bond_order": 0.41}]}, {"point": "intermediate 2", "what": "an adduct", "molecules": "Si₄H₇PO₁₁ + 3 H₂O", "free_energy_at_25_C_kJ_per_mol": {"ωB97M-V": 42.8, "PBE0-D3(BJ)": 38.1, "r²SCAN-D4": 36.0, "LC-ωPBE-D3(BJ)": 38.9, "ωB97M-V in C-PCM": 38.1}, "energy_without_thermal_terms_by_ωB97M-V_kJ_per_mol": -30.5, "centre": "Si8", "centre's_charge": 1.88, "centre's_neighbours": [{"atoms": "Si8–O9", "group": "OH₂, which leaves", "length_ang": 1.878, "bond_order": 0.42, "charge": -0.69, "hydrogen_bonds_accepted": 0}, {"atoms": "Si8–O7", "group": "O(Si)", "length_ang": 1.676, "bond_order": 0.67, "charge": -1.01, "hydrogen_bonds_accepted": 0, "angle_from_the_leaving_atom": 87}, {"atoms": "Si8–O10", "group": "O(Si)", "length_ang": 1.769, "bond_order": 0.55, "charge": -1.01, "hydrogen_bonds_accepted": 1, "angle_from_the_leaving_atom": 172}, {"atoms": "Si8–O11", "group": "O(Si)", "length_ang": 1.672, "bond_order": 0.67, "charge": -1.02, "hydrogen_bonds_accepted": 0, "angle_from_the_leaving_atom": 92}, {"atoms": "Si8–O16", "group": "O(P)", "length_ang": 1.669, "bond_order": 0.66, "charge": -0.96, "hydrogen_bonds_accepted": 0, "angle_from_the_leaving_atom": 82}]}, {"point": "saddle 3", "what": "Between the two ends of its descents, Si8–O9 breaks.", "unstable_mode_per_cm": "104i", "that_mode_mostly_changes": ["Si8–O9"], "free_energy_at_25_C_kJ_per_mol": {"ωB97M-V": 53.0, "PBE0-D3(BJ)": 50.4, "r²SCAN-D4": 48.4, "LC-ωPBE-D3(BJ)": 53.8, "ωB97M-V in C-PCM": 49.5}, "energy_without_thermal_terms_by_ωB97M-V_kJ_per_mol": -19.3, "centre": "Si8", "centre's_charge": 1.9, "centre's_neighbours": [{"atoms": "Si8–O9", "group": "OH₂, which leaves", "length_ang": 2.425, "bond_order": 0.17, "charge": -0.75, "hydrogen_bonds_accepted": 0}, {"atoms": "Si8–O7", "group": "O(Si)", "length_ang": 1.657, "bond_order": 0.69, "charge": -1.0, "hydrogen_bonds_accepted": 1, "angle_from_the_leaving_atom": 81}, {"atoms": "Si8–O10", "group": "O(Si)", "length_ang": 1.698, "bond_order": 0.63, "charge": -1.0, "hydrogen_bonds_accepted": 1, "angle_from_the_leaving_atom": 179}, {"atoms": "Si8–O11", "group": "O(Si)", "length_ang": 1.646, "bond_order": 0.72, "charge": -1.0, "hydrogen_bonds_accepted": 0, "angle_from_the_leaving_atom": 79}, {"atoms": "Si8–O14", "group": "O(P)", "length_ang": 1.615, "bond_order": 0.74, "charge": -0.95, "hydrogen_bonds_accepted": 0, "angle_from_the_leaving_atom": 78}]}, {"point": "the products' complex", "molecules": "Si₄H₄PO₁₀⁻ + H₃O⁺ + 3 H₂O", "free_energy_at_25_C_kJ_per_mol": {"ωB97M-V": 42.9, "PBE0-D3(BJ)": 30.8, "r²SCAN-D4": 33.2, "LC-ωPBE-D3(BJ)": 38.3, "ωB97M-V in C-PCM": 48.0}, "energy_without_thermal_terms_by_ωB97M-V_kJ_per_mol": -23.2, "centre": "Si8", "centre's_charge": 1.94, "centre's_neighbours": [{"atoms": "Si8–O9", "group": "OH₂, which leaves", "length_ang": 4.656, "bond_order": 0, "charge": -0.75, "hydrogen_bonds_accepted": 1}, {"atoms": "Si8–O7", "group": "O(Si)", "length_ang": 1.644, "bond_order": 0.71, "charge": -1.01, "hydrogen_bonds_accepted": 0}, {"atoms": "Si8–O10", "group": "O(Si)", "length_ang": 1.657, "bond_order": 0.68, "charge": -1.0, "hydrogen_bonds_accepted": 1}, {"atoms": "Si8–O11", "group": "O(Si)", "length_ang": 1.655, "bond_order": 0.69, "charge": -1.0, "hydrogen_bonds_accepted": 1}, {"atoms": "Si8–O16", "group": "O(P)", "length_ang": 1.584, "bond_order": 0.81, "charge": -0.96, "hydrogen_bonds_accepted": 0}]}], "barrier": {"at_25_C_kJ_per_mol": {"ωB97M-V": 53.0, "PBE0-D3(BJ)": 50.4, "r²SCAN-D4": 48.4, "LC-ωPBE-D3(BJ)": 53.8, "ωB97M-V in C-PCM": 49.5}, "range_over_the_methods_kJ_per_mol": 5.4, "that_range_as_percent_of_ωB97M-V's_barrier": 10, "by_ωB97M-V_it_runs": "from the separate reactants to saddle 3", "its_parts_by_ωB97M-V_kJ_per_mol": {"energy_in_a_vacuum": -119.0, "the_continuum": 99.7, "zero_point_energy": 11.5, "thermal_enthalpy": -2.8, "minus_T_times_entropy": 63.6}, "the_same_rise_by_the_structures'_B3LYP-D4_kJ_per_mol": 32.2}, "rates": [{"celsius": 25, "barrier_by_ωB97M-V_kJ_per_mol": 53.0, "log10_of_the_rate_per_second_with_1_mol_per_L_of_etchant": {"ωB97M-V": 3.5, "PBE0-D3(BJ)": 4.0, "r²SCAN-D4": 4.3, "LC-ωPBE-D3(BJ)": 3.4, "ωB97M-V in C-PCM": 4.1}, "log10_of_the_dilute_rate_constant_from_the_separate_reactants_by_ωB97M-V_L_per_mol_s": 3.5}, {"celsius": 80, "barrier_by_ωB97M-V_kJ_per_mol": 64.8, "log10_of_the_rate_per_second_with_1_mol_per_L_of_etchant": {"ωB97M-V": 3.3, "PBE0-D3(BJ)": 3.7, "r²SCAN-D4": 4.0, "LC-ωPBE-D3(BJ)": 3.2, "ωB97M-V in C-PCM": 3.8}}, {"celsius": 160, "barrier_by_ωB97M-V_kJ_per_mol": 82.0, "log10_of_the_rate_per_second_with_1_mol_per_L_of_etchant": {"ωB97M-V": 3.1, "PBE0-D3(BJ)": 3.4, "r²SCAN-D4": 3.6, "LC-ωPBE-D3(BJ)": 3.0, "ωB97M-V in C-PCM": 3.5}}], "net_reaction": {"about": "That bond's reaction with the neutral reagent, between separate molecules in the continuum with no explicit water, each at 1 mol/L but for water, which is pure. Against eight measured equilibria, ωB97M-V's net reactions are 28 kJ/mol (109%) too favourable for the four in which HF replaces a borate's OH, and 6 (47%) off on average for the rest.", "smiles": "O=P(O)(O)O + O[Si]12O[SiH]3O[SiH](O[SiH](O3)O1)O2 >> O + O=P(O)(O)O[Si]12O[SiH]3O[SiH](O[SiH](O3)O1)O2", "free_energy_at_25_C_kJ_per_mol": {"ωB97M-V": 18.0, "PBE0-D3(BJ)": 16.6, "r²SCAN-D4": 18.6, "LC-ωPBE-D3(BJ)": 14.8, "CCSD(T)": 16.4, "ωB97M-V in C-PCM": 18.1}, "energy_without_thermal_terms_by_ωB97M-V_kJ_per_mol": 2.0}, "starts_in_the_search": 9647, "series": ["Si–OH on a siloxane cage, in which what changes is the cage", "Si–OH at a corner of the cage Si₄O₆, whose other corners bear H with each etchant"], "structures_ang": {"the separate cluster": ["O -0.024 -1.476 2.688", "Si -0.026 -0.721 1.277", "O 0.973 0.590 1.333", "Si 1.116 1.520 -0.035", "O 1.568 0.453 -1.224", "Si 0.613 -0.879 -1.489", "O -0.903 -0.265 -1.765", "Si -1.562 0.739 -0.619", "O -0.441 1.946 -0.420", "O -1.494 -0.132 0.792", "O 0.506 -1.619 -0.007", "H -0.549 -2.275 2.850", "H 2.018 2.651 0.117", "H 1.099 -1.751 -2.548", "H -2.894 1.219 -0.951"], "the reactants' complex": ["O 1.398 4.084 1.349", "Si 0.609 2.771 1.978", "O -0.912 2.828 1.320", "Si -1.052 2.895 -0.330", "O -0.134 4.198 -0.783", "Si 1.454 4.251 -0.302", "O 2.105 2.827 -0.845", "Si 1.392 1.403 -0.417", "O 2.143 0.150 -1.026", "O 1.325 1.458 1.247", "O -0.200 1.573 -0.877", "O -1.189 -2.531 -1.668", "P -0.097 -2.649 -0.554", "O -0.647 -1.771 0.626", "O 1.282 -2.258 -0.975", "O -0.104 -4.156 -0.136", "O -2.335 -5.176 0.708", "O 1.033 -1.074 2.462", "O -1.450 -0.182 -2.689", "H 0.624 2.705 3.431", "H -2.424 2.937 -0.809", "H 2.167 5.437 -0.751", "H 1.789 -0.803 -0.995", "H -1.292 -1.603 -2.087", "H 1.313 -0.192 2.144", "H 0.027 -1.535 1.355", "H -3.057 -5.022 0.076", "H -2.632 -4.752 1.530", "H 1.837 -1.618 2.456", "H -0.993 -0.107 -3.541", "H -0.990 0.446 -2.093", "H -0.989 -4.533 0.193"], "saddle 1": ["O -0.572 -3.722 -1.445", "Si -1.435 -2.398 -0.951", "O -1.160 -1.250 -2.114", "Si 0.410 -0.857 -2.486", "O 1.128 -2.301 -2.864", "Si 1.057 -3.490 -1.701", "O 1.613 -2.787 -0.331", "Si 0.947 -1.357 0.292", "O 1.904 -1.207 1.591", "O -0.653 -1.837 0.397", "O 1.087 -0.383 -1.054", "O -1.181 1.850 -0.488", "P -0.972 1.527 1.035", "O -2.369 1.057 1.529", "O 0.140 0.562 1.285", "O -0.741 2.890 1.788", "O 1.461 4.093 0.934", "O -2.262 -1.262 2.606", "O 1.170 2.522 -1.380", "H -2.847 -2.669 -0.719", "H 0.524 0.145 -3.536", "H 1.752 -4.710 -2.089", "H 1.703 -0.432 2.139", "H -0.316 2.151 -0.934", "H -3.084 -1.775 2.559", "H -2.390 0.136 1.985", "H 1.395 5.057 0.829", "H 2.242 3.950 1.494", "H -1.665 -1.660 1.936", "H 1.587 1.664 -1.183", "H 1.434 3.112 -0.639", "H 0.094 3.378 1.514"], "intermediate 1": ["O -0.510 -3.720 -1.394", "Si -1.436 -2.419 -0.960", "O -1.185 -1.296 -2.157", "Si 0.376 -0.851 -2.518", "O 1.159 -2.275 -2.833", "Si 1.116 -3.387 -1.588", "O 1.562 -2.579 -0.258", "Si 0.827 -1.104 0.352", "O 1.915 -1.094 1.595", "O -0.739 -1.776 0.388", "O 1.002 -0.267 -1.113", "O -1.213 1.890 -0.494", "P -0.977 1.477 0.989", "O -2.343 1.007 1.523", "O 0.124 0.447 1.135", "O -0.606 2.742 1.827", "O 1.552 3.954 0.963", "O -2.305 -1.272 2.589", "O 1.078 2.564 -1.435", "H -2.843 -2.749 -0.770", "H 0.452 0.102 -3.617", "H 1.890 -4.586 -1.892", "H 1.805 -0.354 2.209", "H -0.353 2.218 -0.958", "H -3.156 -1.738 2.559", "H -2.383 0.076 1.998", "H 1.497 4.923 0.935", "H 2.354 3.755 1.474", "H -1.747 -1.685 1.891", "H 1.446 1.669 -1.296", "H 1.411 3.100 -0.681", "H 0.230 3.232 1.534"], "saddle 2": ["O 3.587 -1.590 -1.194", "Si 2.065 -2.063 -1.670", "O 1.543 -3.085 -0.465", "Si 1.449 -2.426 1.053", "O 2.969 -1.828 1.350", "Si 3.643 -0.777 0.250", "O 2.569 0.458 0.124", "Si 0.905 0.220 -0.045", "O 0.647 1.441 1.237", "O 1.130 -0.729 -1.542", "O 0.475 -1.104 0.915", "O -2.360 1.878 -2.103", "P -1.506 0.698 -1.842", "O -2.279 -0.569 -1.326", "O -0.770 0.219 -3.150", "O -0.399 1.006 -0.780", "O -2.304 -0.745 1.297", "O -1.623 1.830 1.966", "O -2.796 3.377 0.172", "H 2.054 -2.693 -2.985", "H 0.996 -3.372 2.064", "H 4.987 -0.354 0.618", "H -0.468 1.661 1.618", "H -2.352 4.232 0.068", "H -2.410 -0.644 -0.328", "H 0.043 -0.284 -2.879", "H -1.398 -1.107 1.404", "H -2.903 -1.361 1.747", "H -2.066 2.445 1.301", "H -2.048 0.946 1.842", "H 1.278 1.412 1.972", "H -2.659 2.907 -0.686"], "intermediate 2": ["O -1.151 -3.463 2.098", "Si 0.405 -3.089 1.644", "O 0.544 -3.663 0.090", "Si -0.509 -3.018 -1.017", "O -2.018 -3.306 -0.379", "Si -2.344 -2.786 1.166", "O -2.045 -1.167 1.147", "Si -0.653 -0.535 0.460", "O -1.784 0.639 -0.473", "O 0.432 -1.460 1.508", "O -0.309 -1.387 -0.937", "O 1.754 2.730 1.432", "P 1.636 1.272 1.208", "O 1.974 0.459 2.515", "O 2.566 0.677 0.105", "O 0.164 0.881 0.801", "O 0.235 4.304 -0.235", "O -0.546 2.375 -1.898", "O 1.862 1.135 -2.300", "H 1.408 -3.643 2.546", "H -0.341 -3.562 -2.358", "H -3.688 -3.125 1.614", "H -2.524 0.233 -0.953", "H 2.455 1.748 -2.760", "H 1.562 -0.441 2.442", "H 2.313 0.889 -0.876", "H -0.489 4.684 0.287", "H 0.777 3.789 0.410", "H -1.023 2.740 -2.660", "H -0.312 3.149 -1.306", "H -1.340 1.338 -1.077", "H 0.990 1.601 -2.243"], "saddle 3": ["O 1.330 -0.303 3.044", "Si -0.258 0.159 3.189", "O -1.085 -1.252 3.478", "Si -0.944 -2.454 2.345", "O 0.691 -2.711 2.205", "Si 1.687 -1.425 1.878", "O 1.094 -0.778 0.470", "Si -0.528 -0.458 0.356", "O -0.321 -1.994 -1.508", "O -0.710 0.609 1.664", "O -1.382 -1.750 0.911", "O 0.564 2.248 -1.301", "P -0.819 1.698 -1.778", "O -1.102 0.418 -0.874", "O -1.876 2.757 -1.362", "O -0.904 1.343 -3.213", "O -2.096 2.996 1.174", "O 2.479 0.600 -1.731", "O 0.928 -0.677 -3.599", "H -0.479 1.184 4.199", "H -1.703 -3.654 2.661", "H 3.097 -1.773 1.803", "H 0.167 -1.620 -2.280", "H 1.379 1.644 -1.500", "H 2.343 0.020 -0.959", "H -1.977 2.917 -0.349", "H -1.584 3.743 1.521", "H 0.253 0.038 -3.683", "H -1.608 2.192 1.458", "H 2.099 0.087 -2.485", "H 1.078 -1.028 -4.490", "H 0.185 -2.777 -1.244"], "the products' complex": ["O 2.317 -2.965 -0.912", "Si 1.451 -1.872 -1.806", "O 2.480 -0.593 -2.032", "Si 3.180 0.110 -0.704", "O 3.909 -1.137 0.105", "Si 2.997 -2.462 0.516", "O 1.725 -1.834 1.380", "Si 0.815 -0.652 0.689", "O -2.333 1.683 -1.824", "O 0.298 -1.291 -0.750", "O 1.887 0.533 0.262", "O -2.455 -1.443 1.496", "P -1.781 -0.277 2.337", "O -2.504 1.028 2.134", "O -1.549 -0.764 3.719", "O -0.342 -0.067 1.599", "O -1.777 2.738 0.443", "O -2.490 -0.964 -1.133", "O 0.783 3.144 0.527", "H 0.888 -2.412 -3.033", "H 4.061 1.225 -1.011", "H 3.737 -3.497 1.220", "H -2.476 0.721 -1.639", "H -2.606 -1.245 0.528", "H -3.170 2.008 -2.189", "H -0.770 2.883 0.494", "H -2.000 2.343 -0.479", "H -2.054 2.028 1.155", "H -1.549 -1.212 -1.235", "H -2.991 -1.578 -1.693", "H 1.259 2.292 0.461", "H 1.061 3.528 1.374"]}, "run_times": ["search by a learned potential (OrbMol-v2) plus a model of solvation (32 atoms): 920 s on 32 vCPUs (AMD EPYC).", "convergence of saddles, with the descents to their ends, by B3LYP-D4 in C-PCM water, in PySCF, 3 runs (32 atoms): 1,266 to 2,226 s each on 16 vCPUs (AMD EPYC, Intel Xeon).", "relaxation of the lowest candidates by B3LYP-D4 in C-PCM water, in PySCF, 9 runs (20 to 32 atoms): 56 to 1,175 s each on 16 vCPUs (AMD EPYC, Intel Xeon).", "vibrations by B3LYP-D4 in C-PCM water, in PySCF, 16 runs (32 atoms): 713 to 1,170 s each on 32 vCPUs (AMD EPYC, Intel Xeon).", "def2-TZVPD single points in PySCF, in four functionals in SMD water, and in ωB97M-V also in C-PCM and a vacuum, 9 runs (32 atoms): 768 to 1,212 s each on 16 vCPUs (AMD EPYC, Intel Xeon).", "search by a learned potential (OrbMol-v2) plus a model of solvation, 3 runs (15 to 20 atoms): 115 to 428 s each on 16 vCPUs (AMD EPYC, Intel Xeon).", "relaxation of the lowest candidates by B3LYP-D4 in C-PCM water, in PySCF (15 atoms): 135 s on 8 vCPUs (AMD EPYC).", "vibrations by B3LYP-D4 in C-PCM water, in PySCF, 3 runs (15 to 20 atoms): 212 to 633 s each on 16 vCPUs (AMD EPYC).", "relaxation of the lowest candidates by B3LYP-D4 in C-PCM water, in PySCF, 3 runs (3 to 17 atoms): 17 to 276 s each on 4 vCPUs (AMD EPYC).", "search by a learned potential (OrbMol-v2) plus a model of solvation, 2 runs (3 to 8 atoms): 10 to 161 s each on 4 vCPUs (AMD EPYC).", "vibrations by B3LYP-D4 in C-PCM water, in PySCF, 2 runs (3 to 8 atoms): 7 to 79 s each on 4 vCPUs (AMD EPYC).", "def2-TZVPD single points in PySCF, in four functionals in SMD water, and in ωB97M-V also in C-PCM and a vacuum, 4 runs (3 to 17 atoms): 18 to 479 s each on 4 vCPUs (AMD EPYC).", "def2-TZVPD single points in PySCF, in four functionals in SMD water, and in ωB97M-V also in C-PCM and a vacuum (20 atoms): 476 s on 8 vCPUs (AMD EPYC)."]}